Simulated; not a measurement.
{"material": "amorphous SiO₂/largely crystalline HfO₂ with an oxide layer of 75% P and 25% Pr", "family": "dipole layers between amorphous silica and largely crystalline hafnia", "design": {"dopant": "P", "codopant": "Pr", "share": 25}, "added_cations_1e14_per_cm2": {"P": 5.44, "Pr": 1.81}, "method": "Learned potentials made this structure. NEP89 quenched the two films, and PET-MAD relaxed them, and then, with every mass set to 25 u, melted the middle of the stack at 5000 K, held it at 3200 K for 4.5 ps, cooled it to 1400 K in 9 ps and then to 100 K, and relaxed it. r²SCAN in our DFT code at 500 eV (PAW, Γ point, dipole correction) then relaxed it for up to 12 steps, towards 0.12 eV/Å. Atoms tagged 0 stayed where the potentials put them, and those tagged 2 moved as one body. The undoped stacks' and crystalline oxides' values were calculated beforehand in our DFT code, with the same PAW files. A threshold shift is the vacuum step of a blank, which is the same stack with a layer of HfO₂, less this stack's. The learned potential is poor for open 4f shells, so it melted La in place of Pr, and only the DFT relaxation tells the two apart. There Pr is trivalent, with its 4f electrons held in the core, so their levels are left out of the gap. In trials with P alone, no chain of bonds joined the silica to the hafnia in 3 of 16 cells. The shift of such a cell is that of two separate faces with the oxide between them, and not of a bonded gate stack.", "check_against_measurements": "This method missed its check: for six elements, differences between mean shifts were 0.32 V off, where 0.25 was allowed and predicting no change gives 0.44. That supports a large change's direction, and not its size. The other quantities are unchecked. No measured shift was compared for P. No measured shift was compared for Pr.", "limits": "There is no silicon channel, gate metal or fixed charge, and the layer was put at the interface by hand. The potentials have no explicit long-range electrostatics. PET-MAD's energies favour large dipoles more than r²SCAN's do, so it probably exaggerates differences between layers. The slab's free faces can set its gap. The melt's height is fixed by an assumed volume for each oxide, which the added thickness mostly repeats.", "note": "This is one small glass. Its step scatters from glass to glass by 0.6 to 1.2 V, depending on the layer, so only the mean of many is a prediction. A state's shares are as our DFT code divides it among the atoms, and another division would give other shares.", "caution": "Some of these results are doubtful; see the notes after them.", "zero_of_the_shifts": "The blank only adds HfO₂ to HfO₂, which should shift nothing, yet its vacuum step lies 0.26 ± 0.05 V from that of the stack with no layer, for an unknown cause. So the zero of these shifts is unsure by about that much, and those from the blank were mostly more negative than the measured ones.", "threshold_shift_of_all_cells_V": {"mean": -0.481, "standard_error": 0.098, "cells": 127, "mean_from_the_stack_with_no_layer": -0.208}, "r2SCAN": {"vacuum_step_hafnia_less_silica_eV": -1.81, "slab_gap_eV": 3.604, "highest_filled_state_shares": {"O": 0.94, "Si": 0.02, "Hf": 0.0, "P": 0.03, "Pr": 0.0}, "lowest_empty_state_shares": {"O": 0.43, "Si": 0.0, "Hf": 0.57, "P": 0.0, "Pr": 0.0}, "threshold_shift_V": 0.841, "largest_force_left_eV_per_angstrom": 0.093, "dopants": {"P": {"effective_coordination_number": 3.96, "oxygen_bond_angstrom": 1.538, "share_of_its_oxygens_on_Si": 0.21, "share_of_its_oxygens_on_Hf": 0.67}, "Pr": {"effective_coordination_number": 3.92, "oxygen_bond_angstrom": 2.32, "share_of_its_oxygens_on_Si": 0.44, "share_of_its_oxygens_on_Hf": 0.44}}, "Si_O_Si_bridges": 43, "oxygens_on_one_Si": 10, "O_O_bonds": 0}, "structure_from_the_learned_potentials": {"cell_angstrom": [10.5, 10.5, 30.0], "elements": "O O O Si O O Si O O Si Si Si O O Si Si O Si O Si O Si Si Si O O Si O Si O O O Si Si O O Si O O Si O O Si O O O O O O O O O O Si O Si Si O O Si O O O O O O O O Si O O O O Hf Hf O O O O O O O O Hf Hf O O Hf O O O Hf O O O O Hf Hf O O O O Hf O Hf O O O Hf O Hf Hf O O O O O Hf Hf Hf O O O Hf Hf O O Hf O Hf O O O Hf O Hf O O O O Hf O Hf O O O P O O O O O O P Pr P P O P O O O O O O O P Pr O O", "tags": "01101111001111000100001000001101110101111011110100001100111001111000101021211221222121121211111111222211122221221211122112212211122222112112221111111111111111111111111111", "positions_angstrom": [[9.99, 1.163, 5.27], [7.445, 0.681, 11.211], [9.7, 8.905, 12.0], [6.334, 0.602, 7.06], [10.307, 8.34, 9.281], [8.469, 6.633, 11.408], [8.64, 5.04, 11.603], [1.416, 9.637, 11.033], [8.33, 4.993, 7.763], [7.31, 4.896, 9.027], [0.092, 1.525, 9.061], [3.627, 7.655, 9.098], [7.75, 8.862, 10.093], [0.57, 2.795, 9.971], [10.016, 8.405, 7.651], [2.273, 7.023, 6.88], [2.165, 5.665, 5.982], [7.266, 7.446, 10.672], [5.89, 4.426, 8.346], [10.462, 2.546, 6.059], [2.137, 4.033, 8.052], [7.879, 7.685, 5.837], [2.822, 6.164, 14.206], [8.198, 4.75, 6.146], [9.816, 9.944, 7.15], [5.176, 10.099, 6.508], [4.969, 8.501, 6.73], [7.59, 0.715, 6.042], [7.663, 3.555, 14.104], [6.857, 6.402, 9.503], [8.616, 7.689, 7.274], [6.732, 4.19, 15.232], [1.108, 5.558, 11.756], [0.241, 8.483, 10.877], [2.608, 6.528, 8.405], [8.058, 4.224, 10.297], [9.007, 10.452, 5.825], [1.867, 5.352, 13.196], [3.2, 2.779, 10.162], [7.855, 10.46, 9.822], [5.293, 2.112, 11.345], [3.49, 7.952, 6.286], [4.49, 7.736, 12.038], [0.957, 7.117, 11.424], [9.308, 0.682, 9.548], [6.643, 10.017, 13.368], [8.546, 9.016, 5.073], [10.2, 4.783, 11.875], [6.987, 0.029, 8.425], [0.841, 7.789, 6.929], [8.214, 6.169, 5.303], [1.482, 3.083, 5.699], [2.699, 8.955, 8.907], [7.588, 0.793, 12.813], [6.249, 7.796, 5.992], [5.566, 3.624, 6.947], [1.931, 3.631, 9.613], [6.078, 7.644, 11.766], [1.421, 0.631, 8.904], [2.477, 4.132, 6.467], [10.492, 2.224, 7.642], [7.098, 2.178, 13.508], [3.859, 7.227, 10.625], [3.48, 5.43, 15.489], [4.029, 6.786, 13.318], [5.664, 2.043, 7.26], [4.088, 3.887, 6.319], [4.992, 8.235, 8.319], [2.321, 10.191, 9.82], [6.736, 4.058, 5.899], [1.939, 4.928, 10.549], [9.41, 3.754, 5.716], [3.549, 0.426, 22.913], [8.306, 0.425, 20.725], [2.136, 5.683, 23.398], [9.664, 4.83, 19.463], [2.064, 9.13, 21.314], [8.757, 2.184, 24.878], [8.759, 9.18, 24.879], [5.008, 4.796, 17.912], [1.021, 0.433, 23.113], [6.272, 3.934, 23.113], [0.699, 9.184, 24.925], [6.943, 7.332, 20.248], [10.053, 0.432, 24.505], [4.98, 5.085, 20.38], [2.473, 5.678, 21.339], [2.137, 9.182, 23.398], [7.419, 2.147, 21.286], [8.758, 5.684, 24.88], [2.328, 4.119, 18.972], [8.476, 3.847, 20.699], [10.056, 0.13, 16.467], [4.943, 9.28, 15.0], [7.548, 5.669, 21.262], [6.902, 7.751, 14.639], [3.175, 7.478, 20.743], [2.554, 4.262, 17.079], [8.8, 7.427, 22.92], [3.507, 9.18, 24.871], [8.801, 0.428, 22.922], [0.698, 2.184, 24.926], [3.541, 0.039, 13.807], [9.078, 7.542, 19.846], [9.357, 6.312, 18.24], [6.273, 0.435, 23.112], [3.548, 3.93, 22.915], [1.02, 3.933, 23.11], [4.8, 7.433, 24.5], [3.599, 0.445, 16.831], [7.389, 9.184, 23.406], [2.135, 2.184, 23.397], [4.621, 1.438, 14.782], [5.946, 2.183, 24.926], [4.982, 7.764, 20.03], [6.997, 3.925, 19.242], [10.097, 9.841, 20.814], [4.8, 0.432, 24.498], [10.053, 3.932, 24.504], [1.556, 0.009, 16.839], [9.848, 1.949, 20.516], [1.022, 7.432, 23.112], [6.274, 7.434, 23.114], [3.232, 3.866, 20.706], [4.8, 3.932, 24.499], [5.947, 5.682, 24.927], [7.402, 9.865, 15.715], [8.123, 0.765, 16.987], [1.448, 0.681, 18.688], [7.387, 2.184, 23.404], [3.506, 2.181, 24.868], [3.507, 5.684, 24.87], [0.7, 5.682, 24.924], [10.053, 7.432, 24.504], [3.071, 1.422, 12.373], [0.072, 7.955, 21.053], [3.55, 7.428, 22.913], [2.218, 2.21, 21.28], [7.991, 0.192, 18.794], [8.798, 3.931, 22.922], [7.388, 5.684, 23.406], [5.947, 9.185, 24.926], [0.997, 0.814, 20.537], [9.216, 5.026, 16.624], [4.698, 2.864, 19.581], [1.486, 6.072, 17.227], [4.592, 1.52, 16.322], [1.339, 7.34, 19.75], [3.944, 9.18, 12.438], [3.831, 2.831, 16.63], [1.8, 10.312, 14.728], [1.696, 7.246, 14.952], [10.194, 7.579, 16.534], [9.68, 3.623, 16.239], [6.028, 6.002, 16.14], [6.432, 9.198, 14.695], [3.91, 1.737, 11.092], [1.928, 8.554, 17.074], [1.208, 7.348, 16.46], [9.215, 3.358, 14.772], [7.824, 4.611, 12.909], [7.363, 9.125, 21.213], [3.722, 0.412, 10.227], [0.722, 3.489, 16.354], [7.373, 6.684, 18.261], [8.958, 2.606, 17.124], [5.483, 4.146, 19.237], [10.012, 9.344, 14.152], [9.04, 0.613, 13.451], [6.004, 1.445, 16.894]]}, "structure_after_r2SCAN": {"cell_angstrom": [10.5, 10.5, 30.0], "elements": "O O O Si O O Si O O Si Si Si O O Si Si O Si O Si O Si Si Si O O Si O Si O O O Si Si O O Si O O Si O O Si O O O O O O O O O O Si O Si Si O O Si O O O O O O O O Si O O O O Hf Hf O O O O O O O O Hf Hf O O Hf O O O Hf O O O O Hf Hf O O O O Hf O Hf O O O Hf O Hf Hf O O O O O Hf Hf Hf O O O Hf Hf O O Hf O Hf O O O Hf O Hf O O O O Hf O Hf O O O P O O O O O O P Pr P P O P O O O O O O O P Pr O O", "tags": "01101111001111000100001000001101110101111011110100001100111001111000101021211221222121121211111111222211122221221211122112212211122222112112221111111111111111111111111111", "positions_angstrom": [[9.99, 1.163, 5.27], [7.42, 0.804, 11.084], [9.72, 8.92, 11.969], [6.334, 0.602, 7.06], [10.302, 8.354, 9.269], [8.515, 6.66, 11.343], [8.652, 5.071, 11.559], [1.453, 9.639, 11.002], [8.33, 4.993, 7.763], [7.31, 4.896, 9.027], [0.116, 1.524, 9.054], [3.622, 7.667, 9.077], [7.767, 8.891, 10.086], [0.584, 2.786, 9.978], [10.016, 8.405, 7.651], [2.273, 7.023, 6.88], [2.165, 5.665, 5.982], [7.294, 7.467, 10.638], [5.89, 4.426, 8.346], [10.462, 2.546, 6.059], [2.137, 4.033, 8.052], [7.879, 7.685, 5.837], [2.809, 6.344, 14.089], [8.198, 4.75, 6.146], [9.816, 9.944, 7.15], [5.176, 10.099, 6.508], [4.969, 8.501, 6.73], [7.59, 0.715, 6.042], [7.58, 3.642, 14.016], [6.856, 6.404, 9.496], [8.616, 7.689, 7.274], [6.647, 4.273, 15.13], [1.099, 5.578, 11.718], [0.258, 8.503, 10.849], [2.608, 6.528, 8.405], [8.08, 4.221, 10.276], [9.007, 10.452, 5.825], [1.864, 5.449, 13.162], [3.233, 2.779, 10.06], [7.879, 10.478, 9.783], [5.277, 2.141, 11.332], [3.49, 7.952, 6.286], [4.538, 7.85, 11.979], [0.964, 7.121, 11.343], [9.352, 0.655, 9.528], [6.82, 10.078, 13.218], [8.546, 9.016, 5.073], [10.199, 4.795, 11.88], [6.987, 0.029, 8.425], [0.841, 7.789, 6.929], [8.214, 6.169, 5.303], [1.482, 3.083, 5.699], [2.7, 8.965, 8.858], [7.652, 0.934, 12.667], [6.249, 7.796, 5.992], [5.566, 3.624, 6.947], [1.934, 3.628, 9.6], [6.118, 7.679, 11.742], [1.448, 0.646, 8.878], [2.477, 4.132, 6.467], [10.492, 2.224, 7.642], [7.063, 2.234, 13.45], [3.858, 7.299, 10.617], [3.474, 5.631, 15.371], [4.071, 6.92, 13.267], [5.664, 2.043, 7.26], [4.088, 3.887, 6.319], [4.992, 8.235, 8.319], [2.346, 10.198, 9.781], [6.736, 4.058, 5.899], [1.959, 4.906, 10.559], [9.41, 3.754, 5.716], [3.465, 0.899, 22.618], [8.219, 0.873, 20.452], [2.052, 6.156, 23.103], [9.567, 5.297, 19.182], [1.973, 9.62, 21.024], [8.673, 2.657, 24.582], [8.675, 9.653, 24.584], [4.844, 5.087, 17.658], [0.937, 0.906, 22.818], [6.188, 4.408, 22.818], [0.615, 9.657, 24.63], [6.843, 7.776, 19.933], [9.969, 0.906, 24.21], [4.927, 5.55, 20.08], [2.411, 6.148, 21.043], [2.053, 9.656, 23.103], [7.332, 2.606, 20.999], [8.674, 6.158, 24.585], [2.204, 4.427, 18.77], [8.4, 4.285, 20.402], [10.069, 0.466, 16.293], [5.081, 9.535, 14.908], [7.472, 6.136, 20.968], [6.956, 7.904, 14.583], [3.078, 7.964, 20.452], [2.512, 4.492, 16.9], [8.716, 7.9, 22.625], [3.423, 9.654, 24.576], [8.717, 0.902, 22.627], [0.614, 2.657, 24.631], [3.564, 0.176, 13.734], [8.965, 8.0, 19.478], [9.194, 6.705, 17.903], [6.189, 0.908, 22.817], [3.464, 4.403, 22.62], [0.936, 4.406, 22.815], [4.716, 7.906, 24.205], [3.617, 0.609, 16.559], [7.305, 9.657, 23.11], [2.051, 2.657, 23.102], [4.576, 1.721, 14.567], [5.862, 2.656, 24.631], [4.888, 8.246, 19.758], [6.918, 4.35, 18.949], [10.003, 10.288, 20.519], [4.716, 0.905, 24.203], [9.969, 4.406, 24.209], [1.55, 0.287, 16.661], [9.765, 2.392, 20.228], [0.938, 7.905, 22.817], [6.19, 7.908, 22.82], [3.165, 4.313, 20.462], [4.716, 4.406, 24.204], [5.863, 6.156, 24.632], [7.564, 10.06, 15.548], [8.123, 1.101, 16.765], [1.468, 1.047, 18.47], [7.303, 2.657, 23.11], [3.422, 2.654, 24.573], [3.423, 6.157, 24.574], [0.616, 6.155, 24.629], [9.969, 7.905, 24.209], [3.018, 1.462, 12.263], [-0.067, 8.4, 20.732], [3.466, 7.902, 22.618], [2.121, 2.674, 21.018], [7.934, 0.52, 18.541], [8.714, 4.404, 22.627], [7.304, 6.157, 23.112], [5.863, 9.658, 24.631], [0.925, 1.255, 20.285], [9.192, 5.319, 16.351], [4.654, 3.271, 19.429], [1.486, 6.343, 17.03], [4.569, 1.75, 16.105], [1.239, 7.806, 19.473], [4.031, 9.304, 12.39], [3.757, 3.001, 16.507], [1.777, 10.48, 14.574], [1.748, 7.5, 14.776], [10.212, 7.877, 16.275], [9.643, 3.88, 16.094], [5.904, 6.177, 15.854], [6.556, 9.369, 14.582], [3.911, 1.754, 11.016], [1.919, 8.826, 16.9], [1.227, 7.616, 16.273], [9.13, 3.449, 14.684], [7.755, 4.695, 12.826], [7.284, 9.571, 20.935], [3.758, 0.419, 10.165], [0.683, 3.751, 16.158], [7.216, 7.039, 17.949], [8.954, 2.937, 17.088], [5.404, 4.542, 18.992], [10.047, 9.617, 14.054], [9.152, 0.883, 13.191], [5.992, 1.679, 16.651]]}, "notes_on_the_results": {"known_limit": "Where our DFT code holds a lanthanide's 4f shell in the core, it uses pslibrary's PAW files with an added f projector. That projector was set by agreement with VASP, so a repeat in VASP isn't wholly independent. "}, "run_times": ["melt and quench of 2 cells with the learned potential PET-MAD, 64 runs (170 atoms): 2,153 to 7,219 s each on 4 vCPUs (AMD EPYC, Intel Xeon).", "r²SCAN relaxation in our DFT code, 128 runs (170 atoms): 154 to 1,458 s each on 16 vCPUs (AMD EPYC, Intel Xeon).", "HSE06 single point in our DFT code, 4 runs (170 atoms): 589 to 889 s each on 16 vCPUs (AMD EPYC, Intel Xeon)."]}